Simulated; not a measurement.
{"formula": "CuNiSe4", "space_group": "C2/m", "property": "relaxed structure and formation energy", "method": {"name": "r²SCAN", "program": "dft", "known_error": "On compounds other than oxides and halides in our tests, it missed measured formation enthalpies by 0.06 eV per atom and volumes by 1.6% on average. Its competing phases and elements may have used any of our builds. Put on one zero, their energies agreed within 0.13 meV per atom in nine of ten, but about one magnetic run in fifty ended in another state."}, "notes": ["A learned potential took the relaxation's first steps, and DFT finished it. No distortion of lower symmetry was looked for, except any that an order of spins or orbitals brings, so the crystal may be unstable against one.", "The hull is built from a list of measured and predicted phases of these elements, in the same method. Most of those were relaxed by a learned potential and then loosely by DFT, which in a few left the potential's cell as it was.", "In our tests the cohesive energies of 22 transition metals missed by 0.4 eV per atom on average, and a compound carries its elements' errors in proportion.", "The states at the Fermi level are averaged over about 0.1 eV.", "A label such as Se1 counts that element's sites, in the structure's order.", "The formation energy is relative to fcc Cu, ferromagnetic fcc Ni and trigonal Se."], "caution": "Some of these results are doubtful; see the notes after them.", "values": {"formation_energy_eV_per_atom": -0.165, "energy_above_hull_meV_per_atom": 66, "cohesive_energy_eV_per_atom": 3.27, "band_gap_eV": 0.0, "states_at_fermi_level_per_eV_per_atom": 0.38, "unenhanced_sommerfeld_coefficient_mJ_per_K2_per_mol_of_atoms": 0.89, "density_g_per_cm3": 6.55, "volume_Å3_per_atom": 18.5, "magnetic_order": "none", "dimensions_of_bonding": 3, "is_polar": false, "nearest_neighbours_Å": {"Cu–Se": 2.37, "Ni–Se": 2.39}, "neighbours": {"Cu": "6 Se (2 at 2.37 and 4 at 2.59 Å) [CuSe₆ octahedron, angles 81 to 99°]", "Ni": "6 Se (2 at 2.39 and 4 at 2.40 Å) [NiSe₆ octahedron, angles 83 to 97°]", "Se1": "1 Cu at 2.37 Å and 2 Ni at 2.40 Å", "Se2": "1 Ni at 2.39 Å, 2 Cu at 2.59 Å and 2 Se at 2.80 Å"}, "shortest_distances_of_other_pairs_Å": {"Cu–Cu": 3.6, "Ni–Ni": 3.6, "Cu–Ni": 3.66}, "lowest_mixture_of_other_formulas": [{"formula": "CuNi2Se4", "space_group": "Fd-3m", "share_of_atoms": 0.583, "formation_energy_eV_per_atom": -0.337, "structure_is_from": "Alexandria"}, {"formula": "Se", "share_of_atoms": 0.25}, {"formula": "CuSe", "space_group": "P-3m1", "share_of_atoms": 0.167, "formation_energy_eV_per_atom": -0.203, "structure_is_from": "our own calculations"}], "energy_above_that_mixture_meV_per_atom": 66}, "structure": {"cell": {"a": 11.412, "b": 3.605, "c": 6.361, "beta": 121.97}, "sites": [["Cu", "2a", 0, 0, 0], ["Ni", "2d", 0, 0.5, 0.5], ["Se", "4i", 0.1182, 0, 0.4384], ["Se", "4i", 0.3566, 0, 0.0576]], "relaxed_in": "r²SCAN", "before_relaxation": {"source": "a calculated one from the Alexandria database", "space_group": "C2/m", "cell": {"a": 11.441, "b": 3.626, "c": 6.455, "beta": 122.69}, "sites": [["Cu", "2a", 0, 0, 0], ["Ni", "2d", 0, 0.5, 0.5], ["Se", "4i", 0.12, 0, 0.4399], ["Se", "4i", 0.3559, 0, 0.059]]}}, "notes_on_the_results": {"notes": ["In a separate calculation of its elastic constants at 0 K, a strain lowered the structure's energy, so it came out mechanically unstable. These values are for it undistorted.", "Through its 6 Se, Cu shares edges with 2 Cu and 4 Ni. Through its 6 Se, Ni shares edges with 4 Cu and 2 Ni.", "Another structure of this formula, one built by analogy with a form of CuMnSe₄, in space group P2_1/c, lies 65 meV per atom below the crystal. That structure has a formation energy of −0.230 eV per atom and 18.6 Å³ per atom, and is listed with 12 atoms in its primitive cell. On its own mesh of k-points, that structure's gap is zero in r²SCAN (a full calculation may find another magnetic order, and a gap that differs by about 1 eV).", "No lower state came from starting with parallel or opposed spins. The first, coarse run had moments, which died in the relaxation."]}, "run_times": {"relaxation_and_ground_state": ["The learned potential PET-OMat, first guess at the structure, which DFT may not use (6 atoms): 9 s on 4 vCPUs (Intel Xeon).", "r²SCAN single point, 8 runs (6 atoms): from 11 s (450 k-points, light settings) to 25 s (864 k-points) on 4 vCPUs (AMD EPYC), summing to 2.3 min.", "r²SCAN single point, 4 runs (12 atoms, spin-polarised, light settings): from 16 s (225 k-points) to 24 s (192 k-points) on 16 vCPUs (AMD EPYC), summing to 79 s.", "r²SCAN relaxation, 3 runs (6 atoms): from 20 s to 21 s (both of those: 384 k-points, spin-polarised, 7 steps) on 16 vCPUs (AMD EPYC), summing to 61 s.", "r²SCAN single point with band energies (6 atoms, 384 k-points, bands at 539 k-points): 11 s on 16 vCPUs (AMD EPYC).", "Together these used 50 vCPU-minutes."]}}